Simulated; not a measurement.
{"formula": "CaMg2Cu3", "space_group": "P6_3/mmc", "property": "electric field gradients and quadrupole couplings", "method": {"name": "r²SCAN", "program": "dft", "known_error": "In our tests on 74 crystals, 83 quadrupole couplings of various elements lay typically 10% from the measured ones, and within 25% four times in five, though small ones can be far off."}, "notes": ["The gradients are for atoms at rest. Vzz is the tensor's principal value of largest size. A coupling is the size of eQVzz/h, for the isotope's tabulated quadrupole moment Q (Stone, IAEA, INDC(NDS)-0833, 2021). A site's number counts its element's sites in the structure's order."], "caution": "Some of these results are doubtful; see the notes after them.", "structure": {"cell": {"a": 4.525, "c": 12.158}, "sites": [["Ca", "2b", 0, 0, 0.25], ["Mg", "4f", "1/3", "2/3", 0.0719], ["Cu", "2a", 0, 0, 0], ["Cu", "4f", "1/3", "2/3", 0.642]], "relaxed_in": "r²SCAN", "starting_structure": "a calculated one from the Alexandria database"}, "values": {"sites": {"Ca": {"Vzz_1e21_V_per_m2": -0.43, "asymmetry": 0.0, "isotope": "43Ca", "quadrupole_coupling_size_MHz": 0.422, "highest_NQR_line_MHz": 0.091}, "Mg": {"Vzz_1e21_V_per_m2": 1.03, "asymmetry": 0.0, "isotope": "25Mg", "quadrupole_coupling_size_MHz": 4.97, "highest_NQR_line_MHz": 1.49}, "Cu1": {"Vzz_1e21_V_per_m2": 1.82, "asymmetry": 0.0, "Vzz_axis": "along c (towards a neighbouring Ca)", "isotope": "63Cu", "quadrupole_coupling_size_MHz": 9.66, "highest_NQR_line_MHz": 4.83}, "Cu2": {"Vzz_1e21_V_per_m2": -1.97, "asymmetry": 0.0, "Vzz_axis": "along c (along its bonds to Cu and Mg)", "isotope": "63Cu", "quadrupole_coupling_size_MHz": 10.5, "highest_NQR_line_MHz": 5.23}}}, "ground_state": {"method": "r²SCAN", "program": "dft", "energy_above_hull_meV_per_atom": 101, "magnetic_order": "none"}, "notes_on_the_results": {"notes": ["By Löwdin's projections, Cu1's d orbitals hold 9.83 electrons, and dxy + dx²−y² − (dxz + dyz)/2 − dz² is +0.01, with z along the axis of Vzz; Cu2's d orbitals hold 9.83 electrons, and dxy + dx²−y² − (dxz + dyz)/2 − dz² is 0.00, with z along the axis of Vzz. These counts move charge from anions to cations, so they compare only between sites with like neighbours, and to about 0.03 electron. A positive imbalance makes Vzz more positive, but uneven p orbitals, which aren't counted, often outweigh it.", "At Ca and Mg, a coarser mesh of k-points may change the gradient by up to a quarter, or by 0.04 × 10²¹ V/m² where it is small."]}, "run_times": {"this_property": ["r²SCAN single point with electric field gradients (12 atoms, 1,176 k-points): 19 s on 16 vCPUs (Intel Xeon).", "r²SCAN single point with electric field gradients (12 atoms, 484 k-points): 75 s on 4 vCPUs (Intel Xeon).", "r²SCAN single point (12 atoms, 484 k-points): 1.7 min on 4 vCPUs (Intel Xeon).", "Together these used 17 vCPU-minutes."]}}